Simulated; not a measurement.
{"formula": "Rb2YPuO6", "space_group": "Fm-3m", "property": "phonon spectrum", "method": {"name": "harmonic phonons by finite displacements in r²SCAN", "program": "The DFT code for the forces and phonopy 4.13 for the interpolation, with our own scripts for the force constants and sums", "known_error": "In our tests of r²SCAN on magnetic insulators, mostly with a U, the highest optical frequency at Γ, without any longitudinal shift, was typically 1% from the measured one and at worst 35% (17 crystals), and the entropy, which lacks the spins' part, up to 22% too low (4)."}, "notes": ["The force constants are from frozen waves at 4 distinct wavevectors, on a superlattice that is at least 12 Å across.", "Its magnetic state has less symmetry than its space group, as has any distortion that comes with it, which can split modes, and where it makes two kinds of one named point, the softer is listed.", "The LO–TO splitting is from Born charges and ε∞ found by perturbation theory with PBEsol+U, on the crystal as relaxed in PBEsol+U, with a U of 4 eV on Pu, so the longitudinal modes and the highest frequency are less sure than the rest.", "The sums over the modes are given whether or not the crystal survives to each temperature, and leave out anharmonicity, thermal expansion and the spins' part.", "An instability between the calculated wavevectors could be missed, as could a weak one to a uniform strain.", "The Debye temperature is that of a Debye spectrum with the same mean frequency, and can lie far from the usual one, which rests on the sound waves.", "The dispersion's lines are in the reciprocal axes of the conventional cell, and run from Γ up to the wave that doubles the primitive cell. A point with * is interpolated, which is least sure for the lowest branches, and can make a real mode imaginary. At ζ = 0 the longitudinal modes have their shift for that direction. The moments make some equivalent directions unlike. Each line is only one of those, and its indices don't say which.", "The vibrations are calculated without spin–orbit coupling, which can shift them with such heavy atoms.", "We haven't tested the vibrations of any compound of Np, Pu, Am or Cm against measurement.", "The remaining notes are on the crystal's structure and ground state.", "A partly filled 5f shell has several states in r²SCAN, and a calculation can end in one that is up to 0.1 eV per atom above the lowest, with another gap and another ranking of the magnetic orders.", "r²SCAN puts the filled 5f levels of plutonium too high and the empty ones too low, so the real gap may be much wider than r²SCAN's, as it was by 1.5 to 2 eV in our tests of three dioxides.", "With spin–orbit coupling a gap in r²SCAN is usually too narrow, so it needn't be nearer the real one than the gap without.", "r²SCAN can choose the wrong magnetic order, or give one to a crystal that really has none."], "caution": "The crystal's structure or ground state is in some doubt; see the notes after the results.", "structure": {"cell": {"a": 8.568}, "sites": [["Rb", "8c", 0.25, 0.25, 0.25], ["Y", "4a", 0, 0, 0], ["Pu", "4b", 0.5, 0.5, 0.5], ["O", "24e", 0.2653, 0, 0]], "relaxed_in": "r²SCAN", "starting_structure": "a calculated one from the Alexandria database"}, "values": {"has_imaginary_modes": false, "highest_frequency_cm-1": 752, "optical_frequencies_at_gamma_cm-1": [110, 110, 110, 119, 119, 119, 128, 128, 128, 188, 188, 188, 267, 267, 267, 303, 303, 303, 342, 342, 342, 372, 372, 521, 521, 521, 752], "frequencies_at_zone_boundary_cm-1": {"X": [85, 85, 99, 99, 99, 100, 100, 112, 116, 134, 178, 189, 189, 200, 200, 275, 275, 278, 301, 301, 306, 306, 320, 365, 374, 523, 523, 543, 630, 732], "L": [86, 86, 94, 94, 100, 102, 131, 131, 142, 153, 153, 155, 165, 165, 203, 255, 279, 279, 307, 307, 313, 313, 339, 361, 372, 372, 527, 527, 722, 724]}, "dispersion_cm-1": {"(ζ, 0, 0)": {"ζ = 0": [0, 0, 0, 110, 110, 110, 119, 119, 122, 128, 128, 128, 188, 188, 239, 267, 267, 267, 303, 303, 318, 342, 342, 342, 372, 372, 521, 521, 678, 752], "ζ = 1/2*": [56, 56, 92, 103, 103, 104, 113, 113, 131, 135, 158, 158, 194, 194, 196, 271, 271, 272, 302, 302, 319, 329, 329, 353, 371, 424, 521, 521, 679, 743], "ζ = 1": [85, 85, 99, 99, 99, 100, 100, 112, 116, 134, 178, 189, 189, 200, 200, 275, 275, 278, 301, 301, 306, 306, 320, 365, 374, 523, 523, 543, 630, 732]}, "(ζ, ζ, 0)": {"ζ = 0": [0, 0, 0, 110, 110, 110, 119, 119, 122, 128, 128, 128, 188, 188, 239, 267, 267, 267, 303, 303, 318, 342, 342, 342, 372, 372, 521, 521, 678, 752], "ζ = 1/2*": [77, 77, 96, 101, 104, 106, 110, 128, 133, 154, 159, 161, 161, 196, 197, 261, 275, 286, 289, 301, 319, 326, 340, 348, 375, 408, 524, 529, 699, 732], "ζ = 1": [85, 85, 99, 99, 99, 100, 100, 112, 116, 134, 178, 189, 189, 200, 200, 275, 275, 278, 301, 301, 306, 306, 320, 365, 374, 523, 523, 543, 630, 732]}, "(ζ, ζ, ζ)": {"ζ = 0": [0, 0, 0, 110, 110, 110, 119, 119, 122, 128, 128, 128, 188, 188, 239, 267, 267, 267, 303, 303, 318, 342, 342, 342, 372, 372, 521, 521, 678, 752], "ζ = 1/4*": [55, 55, 86, 104, 105, 105, 117, 123, 123, 141, 143, 143, 177, 177, 226, 262, 275, 275, 296, 296, 329, 333, 333, 351, 373, 373, 524, 524, 692, 746], "ζ = 1/2": [86, 86, 94, 94, 100, 102, 131, 131, 142, 153, 153, 155, 165, 165, 203, 255, 279, 279, 307, 307, 313, 313, 339, 361, 372, 372, 527, 527, 722, 724]}}, "density_of_states": {"bin_width_cm-1": 40, "percent_of_modes": [0, 3, 22, 11, 13, 1, 8, 13, 9, 5, 1, 1, 0, 7, 0, 0, 1, 2, 3]}, "mean_frequency_cm-1": 266, "mean_frequency_by_element_cm-1": {"Rb": 104, "Y": 177, "Pu": 183, "O": 348}, "debye_temperature_of_the_mean_frequency_K": 510, "widest_gap_cm-1": 88, "branch_groups": [{"branches": 15, "range_cm-1": [0, 239], "kinetic_energy_percent": {"Rb": 40, "O": 26, "Y": 19, "Pu": 15}}, {"branches": 13, "range_cm-1": [255, 543], "kinetic_energy_percent": {"O": 94}}, {"branches": 2, "range_cm-1": [631, 752], "kinetic_energy_percent": {"O": 97}}], "zero_point_energy_meV_per_atom": 49.4, "vibrational_free_energy_meV_per_atom": {"50 K": 49, "100 K": 47, "200 K": 33, "298 K": 11, "600 K": -98, "1000 K": -299}, "vibrational_entropy_J_per_K_mol_atoms": {"50 K": 2.1, "100 K": 7.6, "200 K": 18.0, "298 K": 26.0, "600 K": 41.9, "1000 K": 54.2}, "isochoric_heat_capacity_J_per_K_mol_atoms": {"50 K": 4.9, "100 K": 11.4, "200 K": 18.3, "298 K": 21.2, "600 K": 23.8, "1000 K": 24.5}, "isochoric_specific_heat_at_298_K_J_per_g_K": 0.353, "mean_on_site_force_constant_N_per_m": {"Rb": 58, "Y": 182, "Pu": 772, "O": 140}, "rms_displacement_along_one_axis_at_298_K_Å": {"Rb": 0.095, "Y": 0.064, "Pu": 0.053, "O": 0.095}, "rms_displacement_along_one_axis_at_0_K_Å": {"Rb": 0.044, "Y": 0.035, "Pu": 0.024, "O": 0.062}}, "ground_state": {"method": "r²SCAN", "program": "dft", "energy_above_hull_meV_per_atom": 0, "magnetic_order": "antiferromagnetic"}, "notes_on_the_results": {"notes": ["The optical frequencies at Γ are without the shift of the longitudinal modes, which takes none above the highest.", "The zone's boundary is listed only where a wave doubles the cell. The softest mode there has 62% of its kinetic energy on Pu, 17% on O and 12% on Y, and moves the atoms mostly across the wavevector.", "The forces are those of its calculated antiferromagnetic order at 0 K.", "The remaining notes are on the crystal's structure and ground state.", "The ground state's moments on plutonium are the spins alone, without the orbital moments that spin–orbit coupling brings. The real moments on plutonium, and their order, may be quite different, or they may vanish."]}, "run_times": {"this_property": ["r²SCAN single point, 35 runs (spin-polarised): from 36 s (20 atoms, 108 k-points) to 6.2 min (40 atoms, 54 k-points) on 16 vCPUs, summing to 1.7 h.", "PBEsol+U single point, 5 runs (20 atoms, spin-polarised): from 13 s (25 k-points, light settings) to 45 s (108 k-points) on 4 vCPUs (Intel Xeon), summing to 2.0 min.", "PBEsol+U search for the lowest filling of the orbitals, 2 runs (20 atoms, 16 k-points, spin-polarised, light settings): 11 to 43 s each on 4 vCPUs (Intel Xeon).", "PBEsol+U relaxation (20 atoms, 32 k-points, spin-polarised, 4 steps): 82 s on 4 vCPUs (Intel Xeon).", "PBEsol+U single point with band energies, 2 runs (20 atoms, 108 k-points, spin-polarised): 26 s (bands at 27 k-points) and 39 s (bands at 39 k-points) on 16 vCPUs (Intel Xeon).", "PBEsol+U single point with band energies (20 atoms, 108 k-points, bands at 11 k-points, spin-polarised): 53 s on 4 vCPUs (Intel Xeon).", "PBEsol+U DFPT permittivity and Born charges with their ground state (20 atoms, 49 k-points, 128-point k-mesh for the field's response in a reduced basis, spin-polarised): 3.9 min on 16 vCPUs (Intel Xeon).", "phonopy, phonon spectrum and thermal properties from given force constants (10 atoms): 5 s on 4 vCPUs (AMD EPYC).", "phonopy, phonon density of states from given force constants (10 atoms): 3 s on 4 vCPUs (AMD EPYC).", "phonopy, phonon dispersion from given force constants (10 atoms): 2 s on 4 vCPUs (AMD EPYC).", "Together these used 29 vCPU-hours."]}}